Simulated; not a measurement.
{"molecule": "AlMe2I", "what": "The cross section and rate for the ionisation of iododimethylaluminium by electrons, with its polarisability, in the gas", "formula": "C2H6AlI", "ligands": {"Me": "methyl"}, "about": "Each species is calculated as one molecule in vacuum, in its lowest form found. Molecules are chosen to fill series, and some have never been made.", "series": ["The ions of MMe2I, in the gas", "The ions of AlIX2, in the gas", "The ions of AlMe2X, in the gas", "The ions of AlMeₙI, in the gas", "The ions of AlMe₃₋ₙIₙ, in the gas"], "method": {"structure": "The lowest form found of the neutral, a singlet, from starts that the learned potential OrbMol-v2 proposed. It was relaxed in ωB97X-D3(BJ), in PySCF.", "cross_section": "The binary-encounter-Bethe (BEB) model of Kim and Rudd (Phys. Rev. A 50, 3954), a formula with no fitted constant, on the binding and kinetic energies of Hartree–Fock orbitals from PySCF 2.15.1. Those are in def2-TZVP. The level with the largest share (93%) of the orbital that ωB97X-D3(BJ)'s ion lacks is moved to ωB97M-V's vertical ionisation energy, as is any that lies above that, and the others keep Hartree–Fock's energies, which are often too deep. The rates depend strongly on those levels, so they're rougher than the peak. It's the total over all the ions that a collision gives, but leaves out excitation followed by autoionisation. Orbitals of like energies are listed together. Atoms beyond Ne have that basis uncontracted, and SBKJC core potentials, after Huo and Kim (Chem. Phys. Lett. 319, 576). Ionisation from those cores is left out.", "on_G₀W₀'s_levels": "The same sum, on ωB97X-D3(BJ)'s orbitals in that basis, with their binding energies from PySCF's G₀W₀ (density-fitted, by analytic continuation), and with no level moved. Each estimates a band of the photoelectron spectrum, without spin–orbit coupling, though beyond about 20 eV a real band often breaks up into satellites. Levels that DFT puts deeper than 40 eV only keep DFT's energies, and are marked so. A level's make-up is Löwdin's, in the free atoms' orbitals.", "dipole_and_polarisability": "ωB97M-V without its VV10 term, in PySCF, with all electrons in x2c-TZVPPall and diffuse functions. The polarisability is the electronic part alone, from the dipole in small static fields."}, "checks_against_measurements": ["On 13 measured peak cross sections of main-group molecules (etchants, CO2 and halides of Si, Ga, Ge and Sn), BEB on Hartree–Fock's levels is off by a mean of 1.54 Å² (20.6%), and it misses the limits that were set beforehand (20% in values, 50% in their differences, and 85% of those with the right sign). Its mean signed error is -9.8%, and its largest is 3.71 Å². Its differences between related molecules are 38% off, and 10 of the 11 that are clearly not zero have the right sign. On those 13, BEB on G₀W₀'s levels is off by 22.7%, and misses the limits too. On 7 more (alcohols, oxides of nitrogen and C2H2), which are too few to judge, the two are off by 12.5% and 20.6%, or 16.1% and 19.5% with a rough value for SiMe4.", "The rates, and the cross sections away from the peak, aren't checked.", "On 240 measured photoelectron bands up to 20 eV, of 50 small closed-shell molecules with no metal (matched in order), G₀W₀ is off by a mean of 0.24 eV (1.6%) and at most 1.0 eV, which passes the limit of 3% that was set beforehand. On 58 measured first bands of closed shells, many with heavy atoms, G₀W₀ is off by a mean of 0.15 eV (1.3%) and at most 0.5 eV, which passes the limit of 3% that was set beforehand. Radicals' aren't checked.", "On 16 measured polarisabilities (of hydrides, halides, three metallocenes and OsO4), ωB97M-V is off by a mean of 0.31 Å³ (3.6%), which passes the limit of 6% that was set beforehand, as do its trends. It had no case like this one, so this counts as unchecked."], "vertical_ionisation_energy_eV": {"ωB97M-V": 9.38, "PBE0-D3(BJ)": 9.14, "r²SCAN-D4": 8.99, "B2GP-PLYP-D3(BJ)": 9.37, "CCSD(T)": 9.47}, "Hartree–Fock_orbitals_[binding_eV,kinetic_eV,electrons]": [[9.9, 15.2, 2, "moved to the ionisation energy"], [10.2, 12.4, 2], [11.1, 17.6, 2], [11.4, 24.8, 2], [14.3, 17.0, 2], [14.9, 25.0, 6], [15.2, 24.3, 2], [23.9, 10.8, 2], [25.3, 31.5, 4], [304.8, 435.9, 4]], "BEB_cross_section_Å²": {"10 eV": 0.141, "12 eV": 1.16, "15 eV": 3.1, "20 eV": 6.78, "30 eV": 11.1, "50 eV": 14.0, "70 eV": 14.1, "100 eV": 13.1, "200 eV": 9.81, "500 eV": 5.49, "1000 eV": 3.26}, "its_peak": {"eV": 61, "Å²": 14.2}, "BEB_rate_coefficient_for_Maxwellian_electrons_m³_per_s": {"kT = 2 eV": {"value": 5.6e-16, "with_the_methods'_highest_and_lowest_ionisation_energies": [5.5e-16, 6.4e-16]}, "kT = 3 eV": {"value": 4.2e-15, "with_the_methods'_highest_and_lowest_ionisation_energies": [4.1e-15, 4.6e-15]}, "kT = 5 eV": {"value": 2.5e-14, "with_the_methods'_highest_and_lowest_ionisation_energies": [2.5e-14, 2.6e-14]}, "kT = 10 eV": {"value": 1.2e-13, "with_the_methods'_highest_and_lowest_ionisation_energies": [1.1e-13, 1.2e-13]}}, "on_G₀W₀'s_levels": {"G₀W₀_levels_[binding_eV,kinetic_eV,electrons,make-up]": [[9.6, 17.1, 2, "80% I 5p"], [9.9, 12.6, 2, "93% I 5p"], [10.7, 18.5, 2, "59% I 5p, 25% C 2p"], [10.8, 24.0, 2, "61% C 2p"], [13.6, 17.0, 2, "47% C 2p, 23% Al 3s"], [14.2, 25.3, 6, "59% C 2p, 37% H 1s"], [14.4, 24.2, 2, "58% C 2p, 35% H 1s"], [20.9, 15.8, 2, "67% I 5s"], [22.2, 26.2, 2, "40% C 2s, 30% H 1s"], [22.2, 33.6, 2, "51% C 2s, 38% H 1s"], [278.9, 435.5, 4, "99% C 1s", "DFT's"]], "BEB_cross_section_Å²": {"10 eV": 0.0954, "12 eV": 1.28, "15 eV": 3.52, "20 eV": 7.4, "30 eV": 12.1, "50 eV": 15.1, "70 eV": 15.1, "100 eV": 14.1, "200 eV": 10.4, "500 eV": 5.82, "1000 eV": 3.45}, "its_peak": {"eV": 60, "Å²": 15.2}, "BEB_rate_coefficient_for_Maxwellian_electrons_m³_per_s": {"kT = 2 eV": 6.1e-16, "kT = 3 eV": 4.6e-15, "kT = 5 eV": 2.7e-14, "kT = 10 eV": 1.3e-13}, "agreement": "Its first level, at 9.60 eV, is 1% above ωB97M-V's vertical ionisation energy without its spin–orbit shift. Its peak is 7% above that on Hartree–Fock's levels, and its rate at kT = 3 eV is 9% above theirs."}, "in_ωB97M-V": {"dipole_moment_D": 2.12, "mean_polarisability_Å³": 13.0}, "atoms_in_ωB97X-D3(BJ)_Å": "Al 0.000 0.000 0.000; C -1.123 -0.667 -1.438; H -1.675 -1.559 -1.131; H -0.551 -0.903 -2.340; H -1.871 0.087 -1.710; C 1.818 0.665 -0.167; H 2.121 0.804 -1.208; H 2.519 -0.041 0.293; H 1.941 1.615 0.360; I -0.982 0.007 2.267", "run_times": ["ωB97X-D3(BJ) relaxations of a neutral species, with its vibrations, and its single points in four functionals and with spin–orbit coupling, and its ions at that structure, its Hartree–Fock orbitals and its dipole in small fields, in PySCF (10 atoms): 703 s on 4 vCPUs (AMD EPYC).", "ωB97X-D3(BJ) single points of a neutral and its cation, with the neutral's Hartree–Fock orbitals and G0W0 levels, in PySCF (10 atoms): 48 s on 4 vCPUs (Intel Xeon)."]}